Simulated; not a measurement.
{"formula": "Cu2CdSiS4", "space_group": "Pmn2_1", "property": "point defect", "of": {"defect": "In on Cd's site"}, "method": {"name": "r²SCAN supercell at one k-point, searched from several starting structures in PBEsol, corrected for its size, and set against HSE06's band edges", "program": "VASP 6.6.1, with our DFT code for the band edges and the permittivity, and pydefect 0.10.1 for the correction", "known_error": "Twenty donors' levels were 0.15 eV from measured ones on average, but the seven deeper than 0.1 eV were 0.4 off and the worst 1.4; formation energies were 0.5 eV off for Schottky and Frenkel pairs, nearly all in halides, and a like calculation of neutral oxygen vacancies was 0.8 eV off."}, "notes": ["Charges from +1 to −1 were calculated, in a supercell of 64 atoms whose images lie 11.8 Å apart. There, at one mean-value k-point, away from Γ, VASP relaxed nine defect structures with PBEsol, and then, with r²SCAN, the best at each charge that the defect held. A relaxation stops, often at its first step in the second functional, once it is predicted to gain under 4 meV more in the first or 8 meV in the second, and that gain is counted. One that runs out of steps may have up to 50 meV left. The size correction (after Kumagai and Oba) uses a static permittivity of 8.5 to 9.7 by axis.", "Only the nearest neighbours are listed, so longer bonds may be left out.", "The remaining notes are on the crystal's structure and ground state.", "r²SCAN puts Cu's and Ag's filled d levels too high, so such a compound's gap is typically 0.6 to 1.1 eV too narrow, and can close."], "caution": "Some of these results are doubtful; see the notes after them.", "values": {"host_band_gap_eV": 2.33, "stable_charges": null, "transition_levels": [{"charges": "+1/0", "above_valence_band_eV": null, "below_conduction_band_eV": null}, {"charges": "0/-1", "above_valence_band_eV": null, "below_conduction_band_eV": null}], "formation_energy_with_fermi_level_at_valence_band_top_eV": {"+1": -0.66, "0": null, "-1": 2.73}, "formation_energy_with_fermi_level_in_mid_gap_eV": null, "growth_for_these_energies": {"favours_the_defect": "most", "chemical_potentials_from_elements_at_0_K_eV": {"In": -0.56, "Cd": -0.79}, "in_equilibrium_with": ["solid Cu₄Si from our own calculations", "solid Cu₅Si₂S₇ (structure by analogy)", "solid CuInS₂ from the Materials Project", "solid CuInSiS₄ (structure by analogy)"]}, "unpaired_electrons": {"+1": 0, "0": 1, "-1": 0}}, "structure": {"cell": {"a": 7.611, "b": 6.44, "c": 6.239}, "sites": [["Cu", "4b", 0.2484, 0.1752, 0], ["Cd", "2a", 0, 0.3468, 0.4969], ["Si", "2a", 0, 0.6809, 0.9934], ["S", "2a", 0, 0.359, 0.9042], ["S", "2a", 0, 0.7086, 0.3361], ["S", "4b", 0.2238, 0.8405, 0.8653]], "relaxed_in": "r²SCAN", "starting_structure": "a calculated one from the Materials Project"}, "ground_state": {"method": "r²SCAN", "program": "our DFT code", "energy_above_hull_meV_per_atom": 0, "magnetic_order": "none"}, "notes_on_the_results": {"notes": ["Aligned by the mean electrostatic potential, HSE06's valence-band top lies 0.75 eV below r²SCAN's, and its conduction-band bottom 0.14 eV above r²SCAN's, whose gap is 1.44 eV with the supercell's settings. Unless it is said below, a deep level stays put while those edges move, so its depth changes by that edge's shift.", "The charges' crossing (+1/−1) lies 1.69 eV above the valence-band top.", "At a charge of +1, it has 4 S at 2.50 to 2.53 Å, where Cd had 4 S at 2.55 Å. At a charge of −1, it has 4 S at 2.82 to 2.90 Å, where Cd had 4 S at 2.55 Å, and lies 0.3 Å off the site. At a charge of 0 the defect has the localised electron. 36% of its orbital is on one In, with 41% in all on four S nearby. The In's 4 bonds to S, of 2.50 to 2.53 Å, lengthen by 0.14 Å.", "The following capture's numbers are only for information, and aren't settled, since the energy of one of its two charges isn't. At a charge of 0 the defect can capture a hole from the valence-band top, which frees 1.42 eV. The atoms then move, by 2.5 amu^½ Å in mass-weighted distance, and give 0.45 eV to phonons, so the emission peaks at 0.97 eV. Of that relaxation, 0.05 eV is the correction for the cell's size, mostly for the ions' polarisation beyond it. The motion and its forces are only those within the cell. By the forces that set off that motion, the phonons' mean energy is 34 meV, and so the Huang–Rhys factor is 13. That makes the band 0.29 eV wide at half its height in the cold, and 0.38 eV at 300 K. The two states' parabolas cross 0.52 eV up, which is the classical barrier to capture without light. Any error in HSE06's gap passes into these energies.", "At a charge of 0 the electron is loosely trapped. In our tests such ones came out up to 1.1 eV deeper than in HSE06, so that charge's energy and levels aren't settled. That charge may be the lowest in mid-gap, so the energy there isn't settled.", "These numbers aren't settled, and are only for information. The charges that came out stable are +1, 0 and −1. With the Fermi level at the valence-band top, the formation energy came out at 0.76 eV at a charge of 0. A localised carrier's energy is from an orbital of the distorted cell without it, and moves with its band edge from r²SCAN to HSE06. Counted from the valence-band top, the runs put the level (+1/0) at 1.42 eV and the level (0/−1) at 1.97 eV. In mid-gap the formation energy came out at 0.51 eV.", "With the Fermi level less than 0.66 eV above the valence-band top its energy is below zero, so it would form until it had pushed the Fermi level back."]}, "run_times": {"this_property": ["Our DFT code, r²SCAN single point (16 atoms, 36 k-points): 34 s on 4 vCPUs (Intel Xeon).", "Our DFT code, HSE06 single point with band energies (16 atoms, 54 k-points, bands at 1 k-point): 2.4 min on 16 vCPUs (Intel Xeon).", "Our DFT code, r²SCAN single point with band energies (16 atoms, 64 k-points, bands at 4 k-points): 17 s on 4 vCPUs (AMD EPYC).", "Our DFT code, r²SCAN DFPT Γ-point phonons, permittivity and Born charges with their ground state (16 atoms, 72 k-points, 72-point k-mesh for the density and further k-points of its own for the field's response): 86 s on 16 vCPUs (AMD EPYC).", "pydefect, finite-size charge corrections, 15 runs: 2 to 3 s each on 4 vCPUs (AMD EPYC), summing to 41 s.", "Its runs, timed or not, include those on the perfect crystal, and any on an element, but not those behind its hull of competing phases."]}}